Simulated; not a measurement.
{"formula": "Zr3Rh2IrAl3", "space_group": "P-62m", "property": "Bader charges", "method": {"name": "r²SCAN, with Bader's analysis of the density", "program": "our DFT code", "known_error": "In our tests on over 100 crystals, our DFT code's and VASP's mean charges of an element differed by 0.01 e in the median, and by about 0.3 e at most, in perchlorates, where our DFT code's match a calculation with all the electrons."}, "notes": ["A Bader charge is not an oxidation state: in a salt it's usually smaller, and in an alloy it also counts how the atoms share the space.", "Our own script averages the atoms' charges, and gives any maximum of the density on a bond between two like atoms of a non-metal or metalloid to those atoms.", "Electrons between the atoms, as in an electride, count as an atom's unless the density has a maximum there.", "The values leave out spin–orbit coupling."], "structure": {"cell": {"a": 7.046, "c": 3.612}, "sites": [["Zr", "3f", 0.4069, 0, 0], ["Rh", "2d", "1/3", "2/3", 0.5], ["Ir", "1a", 0, 0, 0], ["Al", "3g", 0.7463, 0, 0.5]], "relaxed_in": "r²SCAN", "starting_structure": "a calculated one from the Open Quantum Materials Database"}, "values": {"mean_charges_e": {"Zr": 1.61, "Rh": -2.66, "Ir": -3.88, "Al": 1.46}, "mean_basin_volumes_Å3": {"Zr": 14.0, "Rh": 27.1, "Ir": 32.5, "Al": 8.8}}, "ground_state": {"method": "r²SCAN", "program": "our DFT code", "energy_above_hull_meV_per_atom": 28, "magnetic_order": "none"}, "run_times": {"this_property": ["Our DFT code, r²SCAN single point with Bader charges (9 atoms, 637 k-points): 30 s on 4 vCPUs (AMD EPYC)."]}}